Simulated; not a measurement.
{"formula": "YRhIn", "space_group": "P-62m", "property": "optical response and colour of a metal", "method": {"name": "r²SCAN", "program": "dft", "known_error": "In our tests on 21 metals, its reflectance near 633 nm missed the measured one by 4 percentage points in the median, but by 19 to 28 in copper, TiN and AuAl₂, and in an earlier test by 38 in VN."}, "notes": ["The spectrum is that of independent particles, without local fields or spin–orbit coupling. The free electrons' damping isn't calculated, but taken as 0.1 eV. The transitions between bands are smeared by 0.1 eV, and their lifetimes, which would smooth peaks and dips, are left out.", "A reflectance is a flat surface's at normal incidence, and the colour is that of its mirror reflection in daylight. They and ε are means over polarisations. The film is free-standing and has that mean ε, and the sunlight is AM1.5G. The sphere is far smaller than the wavelength, and a value for a range is a mean over photon energy. The dip is the lowest clear local minimum from 390 to 750 nm, and its place is only rough.", "The lowest plasmon is taken as the first energy at which ε₁ rises through zero with an ε₂ under 2, or under 5 if that zero is sharp. The strongest peak of energy loss can lie far higher. Over 8 eV ε₁ often grazes zero, so the plasmon can be many eV wide, and another zero could have counted. Its energy hasn't been tested against measurement.", "The remaining notes are on the crystal's structure and ground state.", "A real form can lie above another if it is made at high pressure or temperature. DFT can also misrank two forms, as r²SCAN puts rutile above anatase, and hcp Co above bcc."], "caution": "The crystal's structure or ground state is in some doubt; see the notes after the results.", "values": {"unscreened_plasma_energy_of_free_electrons_eV": 3.35, "least_unscreened_plasma_energy_over_polarisations_eV": 2.87, "polarisation_of_plasmon_and_onset": "along c", "lowest_plasmon_eV": 13.2, "interband_onset_eV": null, "reflectance_percent": {"450 nm": 53, "550 nm": 47, "633 nm": 45, "650 nm": 46}, "permittivity_at_633_nm": {"ε1": 1.0, "ε2": 13}, "dip_in_reflectance": {"wavelength_nm": 620, "reflectance_percent": 45}, "interband_ε2": {"0.5 eV": 102, "0.75 eV": 63, "1 eV": 33, "1.25 eV": 26, "1.5 eV": 18, "2 eV": 14, "3 eV": 14, "5 eV": 7.4}, "colour_CIELAB": {"L*": 75, "a*": -1, "b*": -5, "C*": 6}, "sunlight_absorbed_by_an_opaque_piece_percent": 41, "daylight_through_a_10_nm_film_percent": 28, "width_of_hyperbolic_range_eV": 0.0, "absorption_of_a_small_sphere_in_water_um2_per_um3": {"400 to 700 nm": 16, "700 to 1350 nm": 6.5}, "mean_interband_ε2_from_800_to_2500_nm": 45}, "structure": {"cell": {"a": 7.499, "c": 3.902}, "sites": [["Y", "3f", 0.4073, 0, 0], ["Rh", "1a", 0, 0, 0], ["Rh", "2d", "1/3", "2/3", 0.5], ["In", "3g", 0.744, 0, 0.5]], "relaxed_in": "r²SCAN", "starting_structure": "a calculated one from the Materials Project"}, "ground_state": {"method": "r²SCAN", "program": "dft", "energy_above_hull_meV_per_atom": 6, "magnetic_order": "none"}, "notes_on_the_results": {"notes": ["The free electrons' plasma energy is 3.35 eV (2.9 across c and 4.2 along c). The plasmon is given for light polarised along c, where the crystal conducts best. That polarisation's ε₁ first rises through zero at 2.00 eV, but with an ε₂ of 17 that is too damped to count as a plasmon. The lowest zero that is sharp, or has little loss, is the plasmon at 13.20 eV.", "Up to 8 eV, the mean ε₂ of the transitions between bands has a local peak of 19 at 2.5 eV. For light polarised along c, the ε₂ of the transitions between bands is already over 1 at 0.3 eV, the lowest energy that is looked at, so no onset is given. A clear window, in which it stays under 1 just above the plasmon, is looked for only where the plasmon lies under 5 eV.", "At 633 nm, by axis, ε is 1.7 + 12i across c and −0.32 + 17i along c. Depending on the polarisation, it reflects 42% across c and 51% along c, a contrast of 9 points.", "Between 0.5 and 5 eV, a small sphere of it in water absorbs with its most prominent peak at 1.84 eV, where its cross-section for each volume is 15 μm² per μm³ and ε is −1.4 + 11i. By 5 eV that cross-section has risen further, to 71. The sphere's plasmon needs ε₁ near −3.5 and a small ε₂.", "From 0.3 eV, the lowest energy that is looked at, to 0.45 eV, ε₁ is negative for one polarisation and positive for another, and that is the widest of several such stretches. But to count as hyperbolic it has to be larger in size than ε₂ in both, and no such range is 0.05 eV wide. Within that stretch it comes nearest at 0.36 eV, where ε is 16 + 140i across c and −72 + 94i along c.", "The remaining notes are on the crystal's structure and ground state.", "The crystal lies 6 meV per atom above another structure of this formula, one built by analogy with a form of LuRhIn, in space group Pnma."]}, "run_times": {"this_property": ["r²SCAN single point with independent-particle optics (9 atoms, 396 k-points, 85 empty bands): 39 min on 4 vCPUs (AMD EPYC)."]}}